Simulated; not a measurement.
{"material": "Al0.83Sc0.17N with La on 4.17% of the cation sites, stress-free", "series": ["Wurtzites with 2 La on cation sites, in a cell of 48 formula units, stress-free: the host changes", "Al0.83Sc0.17N with 2 X on cation sites, in a cell of 48 formula units, stress-free: the element X changes", "Al0.83Sc0.17N with n La on cation sites, in a cell of 48 formula units, stress-free: the number n changes"], "method": "Plane-wave PAW DFT in our DFT code, with static nuclei, in a neutral periodic cell of 48 formula units, Al38Sc8La2N48. Structures were searched with the learned potential PET-MAD, which also proposed the steps, and relaxed on r²SCAN+rVV10's forces at the k-point (¼, ¼, ¼). Values in r²SCAN, PBEsol and LDA are each relaxed again in that functional, on its own lattice, and HSE06's are single points on the r²SCAN+rVV10 structures. Energies, gaps and charges are taken on four k-points that include Γ, after a search for lower electronic states, which also tries spin in the main method, and in the others if the gap is narrow. A gap is between the last filled and the first empty level there, a defect's included. The smooth cutoff is centred at 570 eV, or 510 eV in HSE06. The cell's size and c/a are free, and it keeps its hexagonal or cubic shape. The cations are in one fixed quasi-random arrangement. Coordinations are Hoppe's effective ones, with their weighted bond lengths. The layered structure is the wurtzite's own cell, relaxed with each column's mean buckling held at zero, so it needn't be a minimum. Rock salt and zinc blende have a quasi-random arrangement of their own. Two cells' levels are lined up by the mean electrostatic potential at their N atoms. There is no vibrational, surface or interface energy.", "known_errors": ["The checks against measurements give mean differences, for r²SCAN+rVV10 unless another method is named. Our marks were set beforehand. A value's is in brackets, and changes between compositions or stresses have to be within 50% of their size, with 80% going the right way.", "The lattice constant a, against AlScN and GaScN films: 0.8% off on 13 values (mark 1%); the changes are 31% off; 9 of 9 go the right way. This met our marks.", "The ratio c/a, against AlScN, AlBN, GaScN and ZnMgO films: 0.9% off on 20 values (mark 1.5%); the changes are 33% off; 12 of 12 go the right way. This met our marks.", "The HSE06 gap, against AlScN, AlBN, AlYN and ZnMgO films: 12% off on 13 values (mark 10%); the changes are 39% off; 7 of 8 go the right way. This missed our marks.", "The dopant's share past which rock salt is lower than wurtzite, against where it first appears in films: 33% off on 4 values (mark 25%). This missed our marks. It's 49% against 35 to 40% in AlScN, 37% against 58% in ZnMgO, and 19% against 30% in AlCrN.", "Other dopants weren't checked, nor the effects of vacancies or strain.", "VASP's r²SCAN+rVV10 differs by 1% on 7 energies (of 339 meV per formula unit on average).", "In undoped crystals, on 33 energies (of 350 meV per formula unit on average), the differences from the RPA are 3% for r²SCAN+rVV10, 5% for r²SCAN, 9% for PBEsol, 6% for LDA and 4% for HSE06.", "A doped cell's stress-free phases are searched twice, the second time harder. So a lower form may remain.", "Another quasi-random arrangement of the dopants changed 36 energies between phases by 5% on average, and 27 meV per formula unit at most."], "energy_over_the_wurtzite_phase_meV_per_formula_unit": {"layered hexagonal (held flat)": {"r²SCAN+rVV10": 205.6, "r²SCAN": 214.8, "PBEsol": 159.6, "LDA": 156.8, "HSE06": 199.6, "methods_agree_on_the_sign": "yes"}, "rock salt": {"r²SCAN+rVV10": 331.9, "r²SCAN": 373.1, "PBEsol": 234.0, "LDA": 222.9, "HSE06": 332.9, "methods_agree_on_the_sign": "yes"}, "zinc blende": {"r²SCAN+rVV10": 77.4, "r²SCAN": 77.2, "PBEsol": 72.7, "LDA": 74.4, "HSE06": 81.6, "methods_agree_on_the_sign": "yes"}}, "lowest_of_these": {"r²SCAN+rVV10": "wurtzite", "r²SCAN": "wurtzite", "PBEsol": "wurtzite", "LDA": "wurtzite", "HSE06": "wurtzite"}, "changes": {"from": "AlN with Sc on 16.7% of the cation sites, stress-free", "the layered hexagonal (held flat) phase's energy over the wurtzite phase's, in meV per formula unit": {"r²SCAN+rVV10": 62.9, "r²SCAN": 61.5, "PBEsol": 54.3, "LDA": 58.8, "HSE06": 59.0, "methods_agree_on_the_sign": "yes"}, "the rock salt phase's energy over the wurtzite phase's, in meV per formula unit": {"r²SCAN+rVV10": 125.5, "r²SCAN": 123.0, "PBEsol": 115.6, "LDA": 123.3, "HSE06": 128.6, "methods_agree_on_the_sign": "yes"}, "the zinc blende phase's energy over the wurtzite phase's, in meV per formula unit": {"r²SCAN+rVV10": 1.3, "r²SCAN": 1.4, "PBEsol": 2.0, "LDA": 1.8, "HSE06": 1.3, "methods_agree_on_the_sign": "too close to tell"}, "the wurtzite phase's gap, in eV": {"r²SCAN+rVV10": -0.72, "r²SCAN": -0.71, "PBEsol": -0.7, "LDA": -0.65, "HSE06": -0.75, "methods_agree_on_the_sign": "yes"}, "the wurtzite phase's last filled and first empty levels, in eV": {"HSE06": [0.46, -0.3]}}, "phases": {"wurtzite": {"search": "PET-MAD relaxed 51 starts, of which 51 kept this phase, and r²SCAN+rVV10 refined 2.", "r²SCAN+rVV10": {"a_A": 3.212, "c_A": 5.068, "c_over_a": 1.578, "mean_u": 0.3863, "least_and_most_buckling_of_a_column_A": [0.2, 0.68], "volume_per_cation_site_A3": 22.64, "by_element": {"Al": {"coordination": 4.0, "bond_A": 1.906, "bader_charge_e": 2.49}, "La": {"coordination": 4.0, "bond_A": 2.3, "bader_charge_e": 1.78}, "Sc": {"coordination": 4.0, "bond_A": 2.071, "bader_charge_e": 1.88}, "N": {"coordination": 3.7, "bond_A": 1.925, "bader_charge_e": -2.36}}}, "r²SCAN": {"a_A": 3.216, "c_A": 5.078}, "PBEsol": {"a_A": 3.219, "c_A": 5.063}, "LDA": {"a_A": 3.194, "c_A": 5.02}, "gap_eV": {"r²SCAN+rVV10": 3.54, "r²SCAN": 3.57, "PBEsol": 3.04, "LDA": 3.08, "HSE06": 4.41}}, "layered hexagonal (held flat)": {"r²SCAN+rVV10": {"a_A": 3.409, "c_A": 4.289, "c_over_a": 1.258, "mean_u": 0.5, "least_and_most_buckling_of_a_column_A": [0.0, 0.0], "volume_per_cation_site_A3": 21.59, "by_element": {"Al": {"coordination": 4.4, "bond_A": 1.964, "bader_charge_e": 2.51}, "La": {"coordination": 4.9, "bond_A": 2.306, "bader_charge_e": 1.77}, "Sc": {"coordination": 4.8, "bond_A": 2.101, "bader_charge_e": 1.89}, "N": {"coordination": 4.3, "bond_A": 1.987, "bader_charge_e": -2.37}}}, "r²SCAN": {"a_A": 3.413, "c_A": 4.297}, "PBEsol": {"a_A": 3.418, "c_A": 4.277}, "LDA": {"a_A": 3.393, "c_A": 4.235}, "gap_eV": {"r²SCAN+rVV10": 2.6, "r²SCAN": 2.61, "PBEsol": 2.18, "LDA": 2.15, "HSE06": 3.47}, "last_filled_and_first_empty_levels'_shifts_from_the_wurtzite_phase_eV": {"HSE06": [0.85, -0.09]}}, "rock salt": {"search": "PET-MAD relaxed 51 starts, of which 51 kept this phase, and r²SCAN+rVV10 refined 2.", "r²SCAN+rVV10": {"a_A": 4.211, "volume_per_cation_site_A3": 18.66, "by_element": {"Al": {"coordination": 5.5, "bond_A": 2.04, "bader_charge_e": 2.52}, "Sc": {"coordination": 5.8, "bond_A": 2.178, "bader_charge_e": 1.89}, "La": {"coordination": 5.9, "bond_A": 2.343, "bader_charge_e": 1.75}, "N": {"coordination": 5.4, "bond_A": 2.06, "bader_charge_e": -2.38}}}, "r²SCAN": {"a_A": 4.218}, "PBEsol": {"a_A": 4.208}, "LDA": {"a_A": 4.176}, "gap_eV": {"r²SCAN+rVV10": 2.0, "r²SCAN": 2.02, "PBEsol": 1.49, "LDA": 1.51, "HSE06": 2.86}, "last_filled_and_first_empty_levels'_shifts_from_the_wurtzite_phase_eV": {"HSE06": [1.06, -0.49]}}, "zinc blende": {"search": "PET-MAD relaxed 51 starts, of which 51 kept this phase, and r²SCAN+rVV10 refined 2.", "r²SCAN+rVV10": {"a_A": 4.497, "volume_per_cation_site_A3": 22.73, "by_element": {"Al": {"coordination": 4.0, "bond_A": 1.908, "bader_charge_e": 2.48}, "Sc": {"coordination": 4.0, "bond_A": 2.068, "bader_charge_e": 1.86}, "La": {"coordination": 4.0, "bond_A": 2.299, "bader_charge_e": 1.78}, "N": {"coordination": 3.8, "bond_A": 1.929, "bader_charge_e": -2.35}}}, "r²SCAN": {"a_A": 4.503}, "PBEsol": {"a_A": 4.502}, "LDA": {"a_A": 4.466}, "gap_eV": {"r²SCAN+rVV10": 2.96, "r²SCAN": 2.99, "PBEsol": 2.5, "LDA": 2.49, "HSE06": 3.73}, "last_filled_and_first_empty_levels'_shifts_from_the_wurtzite_phase_eV": {"HSE06": [-0.07, -0.75]}}}, "r²SCAN+rVV10_structure_of_the_wurtzite_phase": {"cell_A": [[9.636, 0.0, 0.0], [0.0, 11.127, 0.0], [0.0, 0.0, 10.137]], "fractional_positions": {"Al": "0.0027 0.0009 0.9996; 0.1666 0.2469 0.9993; 0.0036 0.1606 0.2504; 0.1666 0.4015 0.2513; 0.9975 0.9973 0.4987; 0.1617 0.2483 0.5008; 0.0012 0.1559 0.7477; 0.1678 0.4099 0.7544; 0.0076 0.4973 0.0045; 0.1698 0.7573 0.9909; 0.1683 0.9272 0.2455; 0.0015 0.4980 0.5124; 0.1631 0.7561 0.5155; 0.0033 0.6706 0.7496; 0.1662 0.9228 0.7542; 0.3315 0.0024 0.0016; 0.5017 0.2515 0.0020; 0.3349 0.1720 0.2479; 0.5005 0.4088 0.2511; 0.5045 0.2460 0.4972; 0.3329 0.1633 0.7507; 0.3311 0.4935 0.0093; 0.4970 0.7533 0.9969; 0.5016 0.9256 0.2500; 0.5061 0.7558 0.5046; 0.4966 0.9201 0.7496; 0.8346 0.2449 0.0097; 0.6643 0.1636 0.2542; 0.6706 0.9976 0.5012; 0.8349 0.2398 0.4957; 0.6667 0.1554 0.7438; 0.6596 0.5034 0.0116; 0.8341 0.7549 0.9878; 0.8301 0.9281 0.2500; 0.6663 0.5042 0.4974; 0.8318 0.7512 0.5168; 0.6630 0.6765 0.7515; 0.8388 0.9174 0.7474", "La": "0.0009 0.6779 0.2545; 0.8260 0.4084 0.7542", "Sc": "0.3315 0.0016 0.4912; 0.4943 0.4102 0.7479; 0.3365 0.6728 0.2399; 0.3305 0.4957 0.4863; 0.3352 0.6645 0.7461; 0.6681 0.0003 0.9933; 0.8333 0.4089 0.2386; 0.6628 0.6797 0.2452", "N": "0.0003 0.0010 0.1892; 0.1665 0.2415 0.1879; 0.0025 0.1607 0.4384; 0.1479 0.4073 0.4377; 0.0039 0.9958 0.6874; 0.1637 0.2449 0.6925; 0.9991 0.1673 0.9392; 0.1685 0.4113 0.9428; 0.0176 0.4826 0.1854; 0.1841 0.7772 0.1715; 0.9988 0.6665 0.4840; 0.1515 0.9097 0.4332; 0.0234 0.5083 0.6979; 0.1603 0.7627 0.7020; 0.0022 0.6653 0.9464; 0.1674 0.9244 0.9407; 0.3357 0.0087 0.1966; 0.5036 0.2465 0.1908; 0.3320 0.1824 0.4356; 0.5159 0.4078 0.4390; 0.3308 0.0008 0.6969; 0.5018 0.2310 0.6841; 0.3356 0.1681 0.9418; 0.4986 0.4174 0.9552; 0.3311 0.4830 0.2019; 0.4979 0.7717 0.1805; 0.3322 0.6827 0.4551; 0.5133 0.9145 0.4376; 0.3205 0.4881 0.6880; 0.5087 0.7627 0.6907; 0.3337 0.6605 0.9572; 0.4859 0.9140 0.9365; 0.6644 0.0055 0.1985; 0.8338 0.2281 0.1946; 0.6670 0.1616 0.4409; 0.8339 0.4143 0.4636; 0.6669 0.9926 0.6946; 0.8348 0.2138 0.6776; 0.6688 0.1815 0.9322; 0.8313 0.4169 0.9892; 0.6504 0.5017 0.1951; 0.8177 0.7790 0.1688; 0.6710 0.6712 0.4508; 0.8342 0.9139 0.4431; 0.6428 0.5235 0.6809; 0.8329 0.7516 0.7036; 0.6645 0.6675 0.9426; 0.8487 0.9168 0.9314"}}, "run_times": ["one phase's search with PET-MAD, and its r²SCAN+rVV10 relaxations in our DFT code, 6 runs (96 atoms): 88 to 295 s each on 8 vCPUs (AMD EPYC).", "one route's r²SCAN+rVV10 relaxations and elastic bands in our DFT code, with starts and steps from PET-MAD (96 atoms): 847 s on 8 vCPUs (AMD EPYC).", "r²SCAN+rVV10 single points in our DFT code, with a search for lower electronic states and Bader charges (96 atoms): 339 s on 16 vCPUs (AMD EPYC).", "the phases, bands and saddle relaxed again in r²SCAN, in our DFT code, with steps from PET-MAD (96 atoms): 477 s on 8 vCPUs (AMD EPYC).", "r²SCAN single points in our DFT code, with a search for lower electronic states (96 atoms): 116 s on 16 vCPUs (AMD EPYC).", "the phases, bands and saddle relaxed again in PBEsol, in our DFT code, with steps from PET-MAD (96 atoms): 331 s on 8 vCPUs (AMD EPYC).", "PBEsol single points in our DFT code, with a search for lower electronic states (96 atoms): 39 s on 16 vCPUs (AMD EPYC).", "the phases, bands and saddle relaxed again in LDA, in our DFT code, with steps from PET-MAD (96 atoms): 399 s on 8 vCPUs (AMD EPYC).", "LDA single points in our DFT code, with a search for lower electronic states (96 atoms): 44 s on 16 vCPUs (Intel Xeon).", "HSE06 single points in our DFT code, with a search for lower electronic states (96 atoms): 50 s on one H200."]}